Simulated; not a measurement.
{"formula": "Ca2ScSbO6", "space_group": "P2_1/c", "property": "point defect", "of": {"defect": "Pr on Ca's site"}, "method": {"name": "HSE06 supercell at one k-point, with the atoms held where r²SCAN left them after a search in PBEsol, and corrected for its size, with the 4f electrons of Pr held in the core, as many as Pr³⁺ has", "program": "VASP 6.6.1, with our DFT code for the band gap and the permittivities, and pydefect 0.10.1 for the correction", "known_error": "This sort of defect wasn't checked systematically, but donors' levels deeper than 0.1 eV were 0.3 eV from measured ones on average, and anion vacancies' 0.5 eV; any level at which the 4f shell of Pr gains or loses an electron is missing, and so is any charge that needs one."}, "notes": ["Charges from +1 to −1 were calculated, in a supercell of 80 atoms whose images lie 11.0 Å apart. There, at one mean-value k-point, away from Γ, VASP relaxed eleven defect structures with PBEsol, and then, with r²SCAN, the best at each charge that the defect held. A relaxation stops, often at its first step in the second functional, once it is predicted to gain under 4 meV more in the first or 8 meV in the second, and that gain is counted. One that runs out of steps may have up to 50 meV left. The size correction (after Kumagai and Oba) uses a static permittivity of 16 to 21 by axis.", "VASP then ran HSE06 on four of the defect's structures and on the perfect cell, with the atoms held. Those are the states that were stable in r²SCAN or might become so, and the hybrid hasn't tested any other charge. The valence-band top is the perfect cell's highest level, moved by r²SCAN's step from its k-point to the true top, and the gap of 5.8 eV is HSE06's by our DFT code. These values leave out spin–orbit coupling, which hardly changes the ground state's gap.", "The 4f electrons of Pr are held in the core, so any band edge, level or trapping that they would bring is left out.", "This Pr has its usual valence at a charge of +1, so at −1 the last electrons may be trapped on the host's atoms beside it. Only the nearest neighbours are listed, so longer bonds may be left out.", "The remaining notes are on the crystal's structure and ground state.", "The gap in r²SCAN is typically 20 to 30% too narrow, by our tests."], "caution": "Some of these results are doubtful; see the notes after them.", "structure": {"cell": {"a": 5.49, "b": 5.643, "c": 9.582, "beta": 124.96}, "sites": [["Ca", "4e", 0.2624, 0.05, 0.7497], ["Sc", "2a", 0, 0, 0], ["Sb", "2d", 0.5, 0, 0.5], ["O", "4e", 0.1615, 0.0329, 0.2574], ["O", "4e", 0.2583, 0.6974, 0.049], ["O", "4e", 0.3582, 0.211, 0.0519]], "relaxed_in": "r²SCAN", "starting_structure": "a calculated one from the Materials Project"}, "values": {"host_band_gap_eV": 5.78, "stable_charges": null, "transition_levels": [{"charges": "+1/-1", "above_valence_band_eV": null, "below_conduction_band_eV": null}]}, "ground_state": {"method": "r²SCAN", "program": "our DFT code", "energy_above_hull_meV_per_atom": 0, "magnetic_order": "none"}, "notes_on_the_results": {"notes": ["As the Fermi level rises through the gap, the defect's charge seems to go from +1 to −1. (+1/−1) isn't settled: at a charge of 0, the study in r²SCAN, with self-interaction taken out, traps its electron, and the hybrid binds it less than that study does, and by under 0.6 eV if at all, on a structure from that study. Whatever that state's energy, the charges +1 and −1 cross 5.00 eV above the valence-band top and 0.79 eV below the conduction-band bottom, so the donor level is at least that deep. The charge of −1 may not be stable at all, since the state at a charge of 0 may lie lower.", "Counting from the valence-band top, the study from r²SCAN's energies, in the same gap, has (+1/0) at 4.92 eV; (0/−1) at 4.97 eV. That study's energy at a charge of 0 isn't plain r²SCAN's, whose self-interaction tends to spread a carrier. The trapped electron's energy is taken from its orbital, as calculated in the same structure without that carrier. Not all of that study's levels are settled.", "At a charge of +1, it has 8 O at 2.37 to 2.73 Å, where Ca had 8 O at 2.34 to 2.78 Å. At a charge of −1, it has 8 O at 2.36 to 2.78 Å, where Ca had 8 O at 2.34 to 2.78 Å.", "With self-interaction taken out, the study in r²SCAN traps an electron 0.87 eV from the conduction-band bottom, at a charge of 0. Methods can differ by half an eV or more on such a carrier, even on one structure.", "These further numbers aren't settled. A state at a charge of 0 isn't counted, since a carrier is bound less than in r²SCAN with its self-interaction taken out. If it is counted, then by HSE06's own states, at +1, 0 and −1, the metastable (+1/0) lies 0.41 eV below the conduction-band bottom.", "HSE06 often makes so wide a gap too narrow, by a few tenths of an eV or, in the widest, by over 2 eV, so levels may lie further from one edge or both than is given, and one just inside the true gap may be missed."]}, "run_times": {"this_property": ["Our DFT code, r²SCAN single point (20 atoms, 36 k-points): 13 s on 4 vCPUs (AMD EPYC).", "Our DFT code, HSE06 single point with band energies (20 atoms, 24 k-points, bands at 1 k-point): 56 s on 16 vCPUs (AMD EPYC).", "Our DFT code, r²SCAN single point with band energies (20 atoms, 72 k-points, bands at 4 k-points): 20 s on 4 vCPUs (AMD EPYC).", "Our DFT code, r²SCAN DFPT Γ-point phonons, permittivity and Born charges with their ground state (20 atoms, 36 k-points, further k-points of its own for the field's response): 42 s on 16 vCPUs (AMD EPYC).", "pydefect, finite-size charge corrections, 18 runs: 2 to 4 s each on 4 vCPUs, summing to 47 s.", "Its runs, timed or not, include those on the perfect crystal, and the semilocal search for the defect's structures."]}}